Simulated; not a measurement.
{"formula": "Ca2In8Al", "space_group": "P4/mmm", "property": "relaxed structure and formation energy", "method": {"name": "r²SCAN", "program": "dft", "known_error": "On alloys and other crystals with few anions or none in our tests, it missed measured formation enthalpies by 0.05 eV per atom and volumes by 1.5% on average. Its competing phases and elements may have used any of our builds. Put on one zero, their energies agreed within 0.13 meV per atom in nine of ten, but about one magnetic run in fifty ended in another state."}, "notes": ["A learned potential took the relaxation's first steps, and DFT finished it. No distortion of lower symmetry was looked for, except any that an order of spins or orbitals brings, so the crystal may be unstable against one.", "The hull is built from a list of measured and predicted phases of these elements, in the same method. Most of those were relaxed by a learned potential and then loosely by DFT, which in a few left the potential's cell as it was.", "The states at the Fermi level are averaged over about 0.1 eV.", "A label such as In1 counts that element's sites, in the structure's order.", "The formation energy is relative to fcc Ca, tetragonal In and fcc Al.", "Our list of phases has no other structure of this formula, so none was compared."], "values": {"formation_energy_eV_per_atom": -0.274, "energy_above_hull_meV_per_atom": 57, "cohesive_energy_eV_per_atom": 2.72, "band_gap_eV": 0.0, "states_at_fermi_level_per_eV_per_atom": 0.39, "unenhanced_sommerfeld_coefficient_mJ_per_K2_per_mol_of_atoms": 0.91, "density_g_per_cm3": 6.02, "volume_Å3_per_atom": 25.72, "magnetic_order": "none", "dimensions_of_bonding": 3, "is_polar": false, "nearest_neighbours_Å": {"In–Al": 2.88, "In–In": 3.17, "Ca–In": 3.27}, "neighbours": {"Ca": "12 In (4 at 3.27, 4 at 3.33 and 4 at 3.41 Å)", "In1": "4 Ca at 3.33 Å and 8 In (4 at 3.35 and 4 at 3.40 Å) [cuboctahedron]", "In2": "8 In (4 at 3.25 and 4 at 3.35 Å) and 4 Ca at 3.41 Å [cuboctahedron]", "In3": "2 Al at 2.88 Å (113° apart), 7 In (1 at 3.17, 2 at 3.25 and 4 at 3.40 Å) and 2 Ca at 3.27 Å", "Al": "8 In at 2.88 Å [cube]"}, "shortest_distances_of_other_pairs_Å": {"Ca–Al": 3.8}, "lowest_mixture_of_other_formulas": [{"formula": "CaIn2", "space_group": "P6_3/mmc", "share_of_atoms": 0.545, "formation_energy_eV_per_atom": -0.594, "structure_is_from": "the Materials Project"}, {"formula": "In", "space_group": "Cmce", "share_of_atoms": 0.364, "formation_energy_eV_per_atom": -0.019, "lies_below_the_elements_reference": true, "structure_is_by_analogy": true}, {"formula": "Al", "share_of_atoms": 0.091}], "energy_above_that_mixture_meV_per_atom": 57}, "structure": {"cell": {"a": 4.815, "c": 12.203}, "sites": [["Ca", "2g", 0, 0, 0.3118], ["In", "2e", 0, 0.5, 0.5], ["In", "2h", 0.5, 0.5, 0.3091], ["In", "4i", 0, 0.5, 0.13], ["Al", "1a", 0, 0, 0]], "relaxed_in": "r²SCAN", "before_relaxation": {"source": "a calculated one from the Alexandria database", "space_group": "P4/mmm", "cell": {"a": 4.903, "c": 12.075}, "sites": [["Ca", "2g", 0, 0, 0.311], ["In", "2e", 0, 0.5, 0.5], ["In", "2h", 0.5, 0.5, 0.3086], ["In", "4i", 0, 0.5, 0.1318], ["Al", "1a", 0, 0, 0]]}}, "notes_on_the_results": {"notes": ["No lower state came from starting with parallel or opposed spins."]}, "run_times": {"relaxation_and_ground_state": ["The learned potential PET-MAD, first guess at the structure, which DFT may not use (11 atoms): 19 s on 4 vCPUs (AMD EPYC).", "r²SCAN single point, 9 runs (11 atoms): from 10 s (100 k-points, light settings) to 30 s (100 k-points, spin-polarised, light settings) on 4 vCPUs (AMD EPYC), summing to 2.6 min.", "r²SCAN single point, 2 runs (22 atoms, spin-polarised, light settings): 9 s (50 k-points) and 24 s (75 k-points) on 16 vCPUs (AMD EPYC).", "r²SCAN relaxation, 2 runs (11 atoms, 5 steps): 10 s (128 k-points) and 14 s (294 k-points) on 16 vCPUs (AMD EPYC).", "r²SCAN single point with band energies (11 atoms, 192 k-points, bands at 102 k-points): 13 s on 16 vCPUs (AMD EPYC).", "Together these used 30 vCPU-minutes."]}}